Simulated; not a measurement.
{"formula": "SnS", "space_group": "Pnma", "property": "the electronic and static permittivities, Born charges and optical vibrations at Γ", "method": {"name": "the dielectric response, starting from the crystal as relaxed in PBE+D3", "program": "our DFT code", "run_in": "PBE+D3", "as_run": ["Our DFT code calculated the response to a field and the vibrations at Γ by perturbation theory in PBE+D3, for the relaxed crystal. The k-mesh may be coarse for the vibrations. It wasn't refined further, since a small error in their forces would change the static permittivity by under 4%."], "by_quantity": ["birefringence: PBE+D3, of the electrons alone, at long wavelengths; in size", "refractive index: PBE+D3, of the electrons alone, at long wavelengths"], "in_general": "Perturbation theory gives the electronic permittivity and, except in most magnets, the Born charges. Where it can't take the ground state's functional, another stands in. Harmonic vibrations give the ions' part. Against measurements, r²SCAN's electronic permittivity was typically 5% off (HSE06's 2%), at worst 31% high or 66% low, and the top frequency 3%. Across 120 crystals, r²SCAN's static permittivity was typically 4% off below 20, and 21% above. Our DFT code gives the electrons' response and force constants. A repeat uses VASP. Our own scripts take slopes where runs give only forces or Berry phases, impose symmetry and sum rules, find the modes, and apply Gonze and Lee's formulas.", "caveats": ["In our tests r²SCAN's ε∞ was 7% above measurement in GaAs, but 29% in Cu₂O, whose band edge has d states."]}, "caution": "Some of these results are doubtful; see the notes after them.", "values": {"electronic_permittivity": 16.81, "static_permittivity": 42.3, "refractive_index": 4.1, "birefringence": 0.341, "lowest_optical_vibration_at_Γ_in_cm⁻¹": 39, "highest_vibration_at_Γ_without_the_longitudinal_shift_in_cm⁻¹": 277, "highest_vibration_at_Γ_with_the_longitudinal_shift_in_cm⁻¹": 277}, "structure": {"cell": {"a": 11.148, "b": 3.999, "c": 4.264}, "sites": [["Sn", "4c", 0.1183, 0.25, 0.1127], ["S", "4c", 0.353, 0.25, 0.0252]], "relaxed_in": "PBE+D3", "starting_structure": "a measured one from the Crystallography Open Database"}, "notes_on_the_results": {"notes": ["Our DFT code calculated the response to a field and the vibrations at Γ by perturbation theory in PBE+D3, for the relaxed crystal. The k-mesh may be coarse for the vibrations. It wasn't refined further, since a small error in their forces would change the static permittivity by under 4%.", "Electronic permittivity ε∞, with the ions held: 15.88 along a, 18.68 along b and 15.85 along c, with a mean of 16.81. Well below the gap and above the vibrations, the mean gives a refractive index of 4.100, and the birefringence is 0.341. Light that passes straight through the layers has indices of 3.982 and 4.323, which differ by 0.341. In PBE+D3, whose gaps are usually too narrow, the least direct gap is only 0.76 eV, so the index and the figures that follow from it may be too large. In our tests r²SCAN's ε∞ was 7% above measurement in GaAs, but 29% in Cu₂O, whose band edge has d states.", "Born charges in e, as means over directions: Sn +3.87 (principal values +3.43, +3.95 and +4.23), S −3.87 (principal values −4.28, −4.23 and −3.10).", "Static permittivity, with the ions free and the cell held: 34.7 along a, 56.4 along b and 35.7 along c, with a mean of 42.3. For a field straight across the layers it is 34.7. Of the 25.5 that the ions add to the mean, 12.6 comes from the vibration at 139 cm⁻¹ (kinetic energy 79% S and 21% Sn), 5.97 from that at 181 cm⁻¹ (79% S and 21% Sn) and 4.84 from that at 174 cm⁻¹ (72% S and 28% Sn). The lowest vibration that adds 0.1 or more is at 66 cm⁻¹ (91% Sn), and adds 0.12. The polar vibrations' mean frequency, weighted by what each adds and taken over inverse squares, is 147 cm⁻¹.", "Optical vibrations at Γ, without the longitudinal shift, run from 39 to 277 cm⁻¹, and number 21. The lowest one's kinetic energy is 88% Sn and 12% S, and the highest one's 82% S and 18% Sn. With the field that a long polar wave brings, the polar vibrations reach 268 cm⁻¹ at most, so the highest frequency is still the 277 of one that isn't polar."], "on_the_method": {"caveats": ["In PBE+D3, whose gaps are usually too narrow, the least direct gap is only 0.76 eV, so the index and the figures that follow from it may be too large."]}}, "run_times": {"this_calculation": ["Our DFT code, PBE+D3 DFPT Γ-point phonons, permittivity and Born charges with their ground state (8 atoms, 200 k-points, 1,536-point non-uniform k-mesh for the field's response in a reduced basis): 3.9 min on 16 vCPUs (AMD EPYC)."]}}